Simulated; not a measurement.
{"formula": "SrAs2O6", "space_group": "P-31m", "property": "point defect", "of": {"defect": "F on O's site"}, "method": {"name": "HSE06 supercell at one k-point, with the atoms held where r²SCAN left them after a search in PBEsol, and corrected for its size", "program": "VASP 6.6.1, with our DFT code for the band gap and the permittivities, and pydefect 0.10.1 for the correction"}, "notes": ["Charges from +1 to −1 were calculated, in a supercell of 72 atoms whose images lie 9.7 Å apart. There, at one mean-value k-point, away from Γ, VASP relaxed ten defect structures with PBEsol, and then, with r²SCAN, the best at each charge that the defect held. A relaxation stops, often at its first step in the second functional, once it is predicted to gain under 4 meV more in the first or 8 meV in the second, and that gain is counted. One that runs out of steps may have up to 50 meV left. The size correction (after Kumagai and Oba) uses a static permittivity of 6.9 to 11.0 by axis.", "Only the nearest neighbours are listed, so longer bonds may be left out.", "The remaining notes are on the crystal's structure and ground state.", "The gap in r²SCAN is typically 20 to 30% too narrow, by our tests."], "caution": "Some of these results are doubtful; see the notes after them.", "structure": {"cell": {"a": 4.871, "c": 5.461}, "sites": [["Sr", "1a", 0, 0, 0], ["As", "2d", "1/3", "2/3", 0.5], ["O", "6k", 0.3829, 0, 0.31]], "relaxed_in": "r²SCAN", "starting_structure": "a calculated one from the Materials Project"}, "values": {"host_band_gap_eV": 5.59, "stable_charges": [1, -1], "further_charges_may_be_stable": true, "transition_levels": [{"charges": "+1/-1", "above_valence_band_eV": 4.47, "below_conduction_band_eV": 1.12}]}, "ground_state": {"method": "r²SCAN", "program": "our DFT code", "energy_above_hull_meV_per_atom": 0, "magnetic_order": "none"}, "notes_on_the_results": {"notes": ["VASP then ran HSE06 on three of the defect's structures and on the perfect cell, with the atoms held. Those are the states that were stable in r²SCAN or might become so, and the hybrid hasn't tested any other charge. The valence-band top is the perfect cell's highest level, moved by r²SCAN's step from its k-point to the true top, and the gap of 5.6 eV is HSE06's by our DFT code.", "As the Fermi level rises through the gap, the defect's charge goes from +1 to −1. (+1/−1) lies 4.47 eV above the valence-band top and 1.12 eV below the conduction-band bottom. It takes more than one electron at once, but there the charge 0 lies 0.07 eV higher, so near that a negative U isn't shown.", "Counting from the valence-band top, the study from r²SCAN's energies, in the same gap, has (+1/−1) at 4.42 eV.", "At a charge of +1, it has 2 As at 2.05 Å, 1 O at 2.38 Å and 1 Sr at 2.52 Å, where O had 2 As at 1.84 Å, 1 O at 2.37 Å and 1 Sr at 2.52 Å. At a charge of −1, it has 1 As at 1.93 Å, 1 O at 2.35 Å and 1 Sr at 2.38 Å, where O had 2 As at 1.84 Å and 1 Sr at 2.52 Å (of which 1 As is now 2.47 Å away), and lies 0.6 Å off the site.", "HSE06 often makes so wide a gap too narrow, by a few tenths of an eV or, in the widest, by over 2 eV, so levels may lie further from one edge or both than is given, and one just inside the true gap may be missed.", "Another form of this crystal is 1 meV per atom lower, so this one may be unstable to a distortion that this supercell can't hold."], "on_the_method": {"known_error": "Twenty donors' levels were 0.13 eV from measured ones on average, but the eight deeper than 0.1 eV were 0.3 off and the worst 1.2."}}, "run_times": {"this_property": ["Our DFT code, r²SCAN single point (9 atoms, 96 k-points): 3 s on 4 vCPUs (AMD EPYC 9R45).", "Our DFT code, HSE06 single point with band energies (9 atoms, 4×4×4 k-mesh, bands at 5 k-points): 32 s on 16 vCPUs (Intel Xeon).", "Our DFT code, r²SCAN single point with band energies (9 atoms, 6×6×6 k-mesh, bands at 4 k-points): 6 s on 4 vCPUs (Intel Xeon).", "Our DFT code, r²SCAN DFPT Γ-point phonons, permittivity and Born charges with their ground state (9 atoms, 96 k-points, further k-points of its own for the field's response): 12 s on 16 vCPUs (AMD EPYC).", "pydefect, finite-size charge corrections, 11 runs: 2 to 3 s each on 4 vCPUs, summing to 24 s.", "Its runs, timed or not, include those on the perfect crystal, and the semilocal search for the defect's structures."]}}